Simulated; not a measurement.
{"formula": "Ba2Au3Ga4Al", "space_group": "P-4m2", "property": "optical response and colour of a metal", "method": {"name": "r²SCAN", "program": "dft", "known_error": "In our tests on 21 metals, its reflectance near 633 nm missed the measured one by 4 percentage points in the median, but by 19 to 28 in copper, TiN and AuAl₂, and in an earlier test by 38 in VN."}, "notes": ["The spectrum is that of independent particles, without local fields or spin–orbit coupling. The free electrons' damping isn't calculated, but taken as 0.1 eV. The transitions between bands are smeared by 0.1 eV, and their lifetimes, which would smooth peaks and dips, are left out.", "A reflectance is a flat surface's at normal incidence, and the colour is that of its mirror reflection in daylight. They and ε are means over polarisations. The film is free-standing and has that mean ε, and the sunlight is AM1.5G. The sphere is far smaller than the wavelength, and a value for a range is a mean over photon energy.", "r²SCAN puts the filled d bands of Au too high, so any transitions from them begin too low, in a true metal by some tenths of an eV.", "The lowest plasmon is taken as the first energy at which ε₁ rises through zero with an ε₂ under 2, or under 5 if that zero is sharp. The strongest peak of energy loss can lie far higher. Over 8 eV ε₁ often grazes zero, so the plasmon can be many eV wide, and another zero could have counted. Its energy hasn't been tested against measurement."], "values": {"unscreened_plasma_energy_of_free_electrons_eV": 4.49, "least_unscreened_plasma_energy_over_polarisations_eV": 3.28, "polarisation_of_plasmon_and_onset": "across c", "lowest_plasmon_eV": 11.66, "interband_onset_eV": null, "reflectance_percent": {"450 nm": 48, "550 nm": 61, "633 nm": 62, "650 nm": 61}, "permittivity_at_633_nm": {"ε1": -7.0, "ε2": 23}, "interband_ε2": {"0.5 eV": 72, "0.75 eV": 36, "1 eV": 25, "1.25 eV": 20, "1.5 eV": 21, "2 eV": 21, "3 eV": 11, "5 eV": 6.0}, "plasmonic_quality_−ε1/ε2_at_633_nm": 0.31, "colour_CIELAB": {"L*": 82, "a*": -1, "b*": 11, "C*": 11}, "sunlight_absorbed_by_an_opaque_piece_percent": 38, "daylight_through_a_10_nm_film_percent": 28, "width_of_hyperbolic_range_eV": 0.0, "absorption_of_a_small_sphere_in_water_um2_per_um3": {"400 to 700 nm": 20, "700 to 1350 nm": 6.0}, "mean_interband_ε2_from_800_to_2500_nm": 31}, "structure": {"cell": {"a": 4.527, "c": 11.061}, "sites": [["Ba", "2g", 0, 0.5, 0.2529], ["Au", "1a", 0, 0, 0], ["Au", "2g", 0, 0.5, 0.6248], ["Ga", "1c", 0.5, 0.5, 0.5], ["Ga", "1d", 0, 0, 0.5], ["Ga", "2g", 0, 0.5, 0.8691], ["Al", "1b", 0.5, 0.5, 0]], "relaxed_in": "r²SCAN", "starting_structure": "a calculated one from the Alexandria database"}, "ground_state": {"method": "r²SCAN", "program": "dft", "energy_above_hull_meV_per_atom": 58, "magnetic_order": "none"}, "notes_on_the_results": {"notes": ["The free electrons' plasma energy is 4.49 eV (5.0 across c and 3.3 along c). The plasmon is given for light polarised across c, where the crystal conducts best. That polarisation's ε₁ first rises through zero at 1.63 eV, but with an ε₂ of 21 that is too damped to count as a plasmon. The lowest zero that is sharp, or has little loss, is the plasmon at 11.66 eV.", "For light polarised across c, the ε₂ of the transitions between bands is already over 1 at 0.3 eV, the lowest energy that is looked at, so no onset is given. A clear window, in which it stays under 1 just above the plasmon, is looked for only where the plasmon lies under 5 eV.", "At 633 nm, depending on the polarisation, it reflects 63% across c and 60% along c, a contrast of 3 points.", "The absorption of a small sphere of it in water has no strong, clear peak between 0.5 and 5 eV, but rises to 80 μm² per μm³ by 5 eV. The sphere's plasmon needs ε₁ near −3.5 and a small ε₂.", "From 2.67 eV to 3.14 eV, ε₁ is negative for one polarisation and positive for another, and that is the widest of several such stretches. But to count as hyperbolic it has to be larger in size than ε₂ in both, and no such range is 0.05 eV wide. Within that stretch it comes nearest at 2.88 eV, where ε is −4.2 + 11i across c and 1.6 + 10i along c."]}, "run_times": {"this_property": ["r²SCAN single point with independent-particle optics (10 atoms, 256 k-points, 128-point k-mesh for the optics, 143 bands, k·p interpolation between the k-points): 2.0 min on 4 vCPUs (AMD EPYC)."]}}